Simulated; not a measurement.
{"formula": "Mg5Zn2", "space_group": "C2/c", "property": "relaxed structure and formation energy", "method": {"name": "r²SCAN", "program": "dft", "known_error": "On alloys and other crystals with few anions or none in our tests, it missed measured formation enthalpies by 0.05 eV per atom and volumes by 1.5% on average. Its competing phases and elements may have used any of our builds. Put on one zero, their energies agreed within 0.13 meV per atom in nine of ten, but about one magnetic run in fifty ended in another state."}, "notes": ["A learned potential took the relaxation's first steps, and DFT finished it. No distortion of lower symmetry was looked for, except any that an order of spins or orbitals brings, so the crystal may be unstable against one.", "The hull is built from a list of measured and predicted phases of these elements, in the same method. Most of those were relaxed by a learned potential and then loosely by DFT, which in a few left the potential's cell as it was.", "The states at the Fermi level are averaged over about 0.1 eV.", "A label such as Mg1 counts that element's sites, in the structure's order.", "The formation energy is relative to hcp Mg and hcp Zn.", "Our list of phases has no other structure of this formula, so none was compared."], "caution": "Some of these results are doubtful; see the notes after them.", "values": {"formation_energy_eV_per_atom": -0.034, "energy_above_hull_meV_per_atom": 37, "cohesive_energy_eV_per_atom": 1.68, "band_gap_eV": 0.0, "states_at_fermi_level_per_eV_per_atom": 0.37, "unenhanced_sommerfeld_coefficient_mJ_per_K2_per_mol_of_atoms": 0.87, "density_g_per_cm3": 2.96, "volume_Å3_per_atom": 20.24, "magnetic_order": "none", "dimensions_of_bonding": 3, "is_polar": false, "nearest_neighbours_Å": {"Mg–Zn": 2.73}, "neighbours": {"Mg1": "4 Zn (2 at 2.73 and 2 at 2.78 Å) and 8 Mg at 3.04 to 3.22 Å", "Mg2": "4 Zn at 2.78 to 2.97 Å and 10 Mg at 3.15 to 3.61 Å", "Mg3": "3 Zn (2 at 2.76 and 1 at 2.83 Å) and 9 Mg at 3.04 to 3.51 Å [distorted anticuboctahedron]", "Zn": "9 Mg at 2.73 to 2.97 Å"}, "shortest_distances_of_other_pairs_Å": {"Zn–Zn": 3.53}, "lowest_mixture_of_other_formulas": [{"formula": "Mg", "share_of_atoms": 0.571}, {"formula": "MgZn2", "space_group": "P6_3/mmc", "share_of_atoms": 0.429, "formation_energy_eV_per_atom": -0.165, "structure_is_from": "the Materials Project"}], "energy_above_that_mixture_meV_per_atom": 37}, "structure": {"cell": {"a": 14.239, "b": 5.245, "c": 7.697, "beta": 99.54}, "sites": [["Mg", "4e", 0, 0.1688, 0.25], ["Mg", "8f", 0.0988, 0.339, 0.9308], ["Mg", "8f", 0.2158, 0.1321, 0.3182], ["Zn", "8f", 0.1017, 0.1812, 0.5838]], "relaxed_in": "r²SCAN", "before_relaxation": {"source": "a calculated one from the Alexandria database", "space_group": "C2/c", "cell": {"a": 14.55, "b": 5.216, "c": 7.771, "beta": 99.47}, "sites": [["Mg", "4e", 0, 0.1711, 0.25], ["Mg", "8f", 0.0981, 0.3348, 0.9321], ["Mg", "8f", 0.2137, 0.14, 0.3178], ["Zn", "8f", 0.103, 0.1833, 0.5857]]}}, "notes_on_the_results": {"notes": ["In a separate calculation of its elastic constants at 0 K, a strain lowered the structure's energy, so it came out mechanically unstable. These values are for it undistorted.", "The relaxed crystal is itself among the listed phases, one from Alexandria.", "No moments survive from a start with parallel spins."]}, "run_times": {"relaxation_and_ground_state": ["The learned potential PET-MAD, first guess at the structure, which DFT may not use (14 atoms): 11 s on 4 vCPUs (AMD EPYC).", "r²SCAN single point, 2 runs (14 atoms): 10 s (120 k-points, light settings) and 25 s (36 k-points, spin-polarised) on 4 vCPUs (AMD EPYC).", "r²SCAN single point, 2 runs (14 atoms): 10 s (120 k-points, spin-polarised, light settings) and 12 s (360 k-points) on 16 vCPUs (AMD EPYC).", "r²SCAN relaxation (14 atoms, 162 k-points, 5 steps): 13 s on 16 vCPUs (AMD EPYC).", "r²SCAN single point with band energies (14 atoms, 160 k-points, bands at 241 k-points): 21 s on 16 vCPUs (AMD EPYC).", "Together these used 18 vCPU-minutes."]}}